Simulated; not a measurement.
{"formula": "MgSc2S4", "space_group": "Fd-3m", "property": "point defect", "of": {"defect": "interstitial H"}, "method": {"name": "DD-RSH-CAM supercell at one k-point, with the atoms held where r²SCAN left them after a search in PBEsol, and corrected for its size", "program": "VASP 6.6.1, with our DFT code for the band gap and the permittivities, and pydefect 0.10.1 for the correction", "known_error": "Hydrogen's levels were 0.13 eV from measured ones on average in eight semiconductors."}, "notes": ["Charges from +1 to −1 were calculated, in a supercell of 56 atoms whose images lie 10.7 Å apart. There, at one mean-value k-point, away from Γ, VASP relaxed ten defect structures with PBEsol, and then, with r²SCAN, the best at each charge that the defect held. A relaxation stops, often at its first step in the second functional, once it is predicted to gain under 4 meV more in the first or 8 meV in the second, and that gain is counted. One that runs out of steps may have up to 50 meV left. The size correction (after Kumagai and Oba) uses a static permittivity of 13.9.", "Only its likeliest places were calculated, so a lower one may have been missed. Only the nearest neighbours are listed, so longer bonds may be left out.", "The remaining notes are on the crystal's structure and ground state.", "The gap in r²SCAN is typically 20 to 30% too narrow, by our tests."], "structure": {"origin_choice": 2, "cell": {"a": 10.663}, "sites": [["Mg", "8a", 0.125, 0.125, 0.125], ["Sc", "16d", 0.5, 0.5, 0.5], ["S", "32e", 0.2577, 0.2577, 0.2577]], "relaxed_in": "r²SCAN", "starting_structure": "a measured one from the Crystallography Open Database"}, "values": {"host_band_gap_eV": 3.24, "stable_charges": [1, -1], "transition_levels": [{"charges": "+1/-1", "above_valence_band_eV": 2.58, "below_conduction_band_eV": 0.66}]}, "ground_state": {"method": "r²SCAN", "program": "our DFT code", "energy_above_hull_meV_per_atom": 0, "magnetic_order": "none"}, "notes_on_the_results": {"notes": ["VASP then ran DD-RSH-CAM on three of the defect's structures and on the perfect cell, with the atoms held. Those are the states that were stable in r²SCAN or might become so, and the hybrid hasn't tested any other charge. The valence-band top is the perfect cell's highest level, moved by r²SCAN's step from its k-point to the true top, and the gap of 3.2 eV is DD-RSH-CAM's by our DFT code. DD-RSH-CAM's share of exact exchange falls from 100% at short range to 17% at long range, which is the inverse of the crystal's electronic permittivity, and is half way between at 0.4 Å.", "As the Fermi level rises through the gap, the defect's charge goes from +1 to −1. (+1/−1) lies 2.58 eV above the valence-band top and 0.66 eV below the conduction-band bottom. It takes more than one electron at once (negative U), and there the charge 0 lies 0.62 eV higher by a hydrogen-like estimate.", "Counting from the valence-band top, the study from r²SCAN's energies, in HSE06's gap of 2.6 eV, has (+1/−1) at 2.12 eV. That puts (+1/−1) 0.51 eV below HSE06's conduction-band bottom.", "At a charge of +1, it has 1 S at 1.31 Å, and one Mg atom has moved 1.8 Å away from it. At a charge of −1, it has 4 Sc at 2.12 Å and 4 S at 2.35 Å."]}, "run_times": {"this_property": ["Our DFT code, r²SCAN DFPT permittivity and Born charges with their ground state (14 atoms, 4×4×4 k-mesh, further k-points of its own for the field's response): 14 s on 16 vCPUs (AMD EPYC).", "Our DFT code, RPA@r²SCAN dielectric matrix at one q-point with its ground state (14 atoms, 1 k-point, 1,264 empty bands, 150 eV screening cutoff): 20 s on 16 vCPUs (AMD EPYC).", "Our DFT code, DD-RSH-CAM single point (14 atoms, 3×3×3 k-mesh): 25 s on 16 vCPUs (AMD EPYC).", "Our DFT code, r²SCAN single point (14 atoms, 3×3×3 k-mesh): 5 s on 4 vCPUs (AMD EPYC).", "Our DFT code, HSE06 single point (14 atoms, 3×3×3 k-mesh): 14 s on 16 vCPUs (AMD EPYC).", "Our DFT code, r²SCAN single point with band energies (14 atoms, 4×4×4 k-mesh, bands at 4 k-points): 10 s on 4 vCPUs (AMD EPYC).", "Our DFT code, r²SCAN DFPT Γ-point phonons, permittivity and Born charges with their ground state (14 atoms, 4×4×4 k-mesh, further k-points of its own for the field's response): 40 s on 16 vCPUs (AMD EPYC).", "pydefect, finite-size charge corrections, 12 runs: 2 to 3 s each on 4 vCPUs (AMD EPYC), summing to 28 s.", "Its runs, timed or not, include those on the perfect crystal, and the semilocal search for the defect's structures."]}}